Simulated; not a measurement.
{"formula": "Ba2AuGa3", "space_group": "Fmmm", "property": "orbital make-up of the electronic states", "method": {"name": "r²SCAN, with Löwdin's projections of the states", "program": "our DFT code", "known_error": "In our tests on 61 crystals, our DFT code and VASP agreed within 0.05 eV on a centre and 1 point on a share nine times in ten, but another choice of orbitals often changes a share by 10 to 60% of itself, and typically moves a centre by 0.1 eV, or by 0.3 for an early metal's d and 0.7 for a metal's p."}, "notes": ["Our DFT code projects the states on free atoms' orbitals, made orthogonal by Löwdin's method, and our own script averages over energy, so counts and shares are approximate.", "A shell's centre is the mean energy of the middle 80% of its filled states, over all its element's atoms, and its marks are the means around their 10% and 90% points. Its count includes its share of the bonds, so a formally empty shell has one too.", "Energies are from the Fermi level, and states are counted down to −12 eV, or −17 for Ba 5p, Ga 4s and Ga 4p. A shell may have gaps between its marks, so its centre is a mean and needn't be a level. Weight in a distant band can pull a mark far out, and the centre too.", "Densities of states are of both spins, and are converged to about 5%, except beside narrow peaks and in dips. Those at the Fermi level are averaged over about 0.1 eV, so beside a steep edge they take in its tail.", "The rest of the states lies in shells that aren't named, such as most elements' outer s, or in no orbital, as between the atoms. Most metals' empty p shells aren't projected on, so their neighbours' counts and shares take in part of that weight.", "The empty d shell of Ba is projected on for the shares, and not for the counts.", "The d shell of Ba is wide enough to take in part of the neighbours' states, so its weight at the Fermi level can be too high.", "These states are calculated without spin–orbit coupling, which would split Au 5d and Ba 5p."], "structure": {"cell": {"a": 8.996, "b": 9.836, "c": 15.562}, "sites": [["Ba", "8f", 0.25, 0.25, 0.25], ["Ba", "8h", 0, 0.2314, 0], ["Au", "8i", 0, 0, 0.1675], ["Ga", "8i", 0, 0, 0.3373], ["Ga", "16n", 0.2395, 0, 0.4183]], "relaxed_in": "r²SCAN", "starting_structure": "a calculated one from the Alexandria database"}, "values": {"filled_shells": {"Ba 5p": {"electrons_per_atom": 6.0, "centre_eV": -13.76, "lower_mark_eV": -14.0, "upper_mark_eV": -13.3}, "Au 5d": {"electrons_per_atom": 9.7, "centre_eV": -4.6, "lower_mark_eV": -5.3, "upper_mark_eV": -4.0}, "Ga 4s": {"electrons_per_atom": 1.3, "centre_eV": -6.15, "lower_mark_eV": -8.1, "upper_mark_eV": -2.1}, "Ga 4p": {"electrons_per_atom": 2.6, "centre_eV": -2.1, "lower_mark_eV": -7.1, "upper_mark_eV": -0.3}}, "states_at_the_fermi_level_per_eV_per_atom": 0.57, "mean_states_per_eV_per_atom_in_ranges_from_the_fermi_level": {"−1.5 to 0 eV": 0.61, "−0.3 to 0 eV": 0.55, "0 to 0.3 eV": 0.71, "0 to 1.5 eV": 0.55}, "shares_at_the_fermi_level_percent": {"Ga 4p": 57, "Ba 5d": 30, "Ga 4s": 3, "Au 5d": 2, "the rest": 8}, "states_at_the_fermi_level_per_eV_per_atom_of_its_element": {"Ba 5d": 0.52, "Au 5d": 0.082, "Ga 4s": 0.031, "Ga 4p": 0.65}}, "ground_state": {"method": "r²SCAN", "program": "our DFT code", "energy_above_hull_meV_per_atom": 47, "magnetic_order": "none"}, "notes_on_the_results": {"notes": ["Within 1.5 eV of the Fermi level the density of states, per eV and atom and averaged over about 0.1 eV, is highest (0.96) at −0.50 eV. It stays above half of that from −1.18 to +1.03 eV. Within 1.5 eV of the Fermi level it is lowest (0.34) at the upper end of that range."]}, "run_times": {"this_property": ["Our DFT code, r²SCAN single point with density of states, 2 runs (12 atoms, 6×6×6 k-mesh, 11×11×11 k-mesh for the density of states): 54 to 62 s each on 16 vCPUs (AMD EPYC).", "Of these, the runs added for the analysis of the shells (methods run: r²SCAN) used 14 vCPU-minutes.", "Of these, the runs added for the analysis of the Fermi level (methods run: r²SCAN) used 17 vCPU-minutes.", "A calculation may also rest on runs that weren't added for it."]}}